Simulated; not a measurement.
{"formula": "Na2PbP2O7", "space_group": "P-1", "property": "large polarons", "method": {"name": "r²SCAN, by Fröhlich's model and Feynman's solution of it, from the band masses, the Born charges and the vibrations at Γ", "program": "dft", "known_error": "In our tests on six simple semiconductors and halides, the electrons' coupling lay within 20% of the value that follows from measurements in five (listed by Devreese, arXiv:cond-mat/0004497) and was half of it in CuCl (whose measured phonon we took from memory), and holes, edges of d or f bands and compounds of Pb, Bi or Po weren't tested."}, "notes": ["Spin–orbit coupling is left out. Where an edge is made of the levels of Pb, other than s levels, it can change that carrier's mass severalfold, and the other values change with the mass.", "Masses are in electron masses, at the polar phonons' energy from each band edge, and α is the Fröhlich coupling. The model leaves out short-range forces, which can trap a carrier whatever its α.", "Here k is in the reciprocal vectors of the cell that is given.", "The remaining notes are on the crystal's structure and ground state.", "The gap in r²SCAN is typically 20 to 30% too narrow, by our tests.", "With spin–orbit coupling a gap in r²SCAN is usually too narrow, so it needn't be nearer the real one than the gap without."], "caution": "Some of these results are doubtful; see the notes after them.", "values": {"electron_frohlich_coupling": 5.76, "electron_polaron_binding_meV": null, "electron_polaron_mass_m_e": null, "hole_frohlich_coupling": 10.7, "hole_polaron_binding_meV": null, "hole_polaron_mass_m_e": null, "mean_longitudinal_polar_phonon_meV": 43}, "structure": {"cell": {"a": 5.502, "b": 6.915, "c": 9.371, "alpha": 105.9, "beta": 96.77, "gamma": 108.7}, "sites": [["Na", "2i", 0.0909, 0.2856, 0.4927], ["Na", "2i", 0.3488, 0.6325, 0.2711], ["Pb", "2i", 0.1378, 0.1306, 0.8732], ["P", "2i", 0.2512, 0.6374, 0.8589], ["P", "2i", 0.4776, 0.8602, 0.6577], ["O", "2i", 0.0143, 0.6941, 0.8168], ["O", "2i", 0.2163, 0.4076, 0.7605], ["O", "2i", 0.2357, 0.0258, 0.342], ["O", "2i", 0.3257, 0.0134, 0.6748], ["O", "2i", 0.332, 0.6553, 0.5241], ["O", "2i", 0.3441, 0.6793, 0.027], ["O", "2i", 0.4962, 0.7978, 0.8137]], "relaxed_in": "r²SCAN", "starting_structure": "a measured one from the Crystallography Open Database"}, "ground_state": {"method": "r²SCAN", "program": "dft", "energy_above_hull_meV_per_atom": 0, "magnetic_order": "none"}, "notes_on_the_results": {"notes": ["ε∞ is 2.91 and ε₀ is 11.0, and 1/ε∞ − 1/ε₀, as a mean over directions, is 0.251. The longitudinal polar modes that screen most lie between 16 and 146 meV. One mean stands for them only roughly.", "Electrons, at the zone-boundary point k = (0.5, −0.5, 0): the conductivity mass is 1.3, and α uses ⟨√m⟩² = 1.4. Summed over the polar modes, α is 5.76, and with a mean phonon of 43 meV the length √(ħ/2mω) is 7.8 Å. The polaron is bound by 278 meV, and its mass is 15. With the band's anisotropy, the coupling is taken to add to the polaron's mass as α = 6.72 would in a round band. By direction and band, the masses run from about 0.69 to 3.4 or more, so one mass stands for them only roughly. The polaron's binding and mass count as no value, since so strongly coupled a carrier may well trap itself and hop, which a large polaron's model doesn't describe.", "Holes, at the zone-boundary point k = (0.5, −0.5, 0): the conductivity mass is 3.9, and α uses ⟨√m⟩² = 5.0. Summed over the polar modes, α is 10.71, and with a mean phonon of 44 meV the length √(ħ/2mω) is 4.2 Å. The polaron is bound by 657 meV, and its mass is 1300. With the band's anisotropy, the coupling is taken to add to the polaron's mass as α = 12.42 would in a round band. By direction and band, the masses run from about 2.3 to 27 or more, so one mass stands for them only roughly. The polaron's binding and mass count as no value, since so strongly coupled a carrier may well trap itself and hop, which a large polaron's model doesn't describe."]}, "run_times": {"this_property": ["r²SCAN DFPT Γ-point phonons, permittivity and Born charges with their ground state (24 atoms, 40 k-points, further k-points of its own for the field's response): 66 s on 16 vCPUs (AMD EPYC).", "r²SCAN single point with band energies, 3 runs (24 atoms, 40 k-points): from 7 s (bands at 15 k-points) to 26 s (bands at 189 k-points) on 16 vCPUs (AMD EPYC), summing to 41 s.", "Together these used 29 vCPU-minutes."]}}